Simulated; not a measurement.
{"formula": "LaNiAl", "space_group": "Pnma", "property": "orbital make-up of the electronic states", "method": {"name": "r²SCAN, with Löwdin's projections of the states", "program": "our DFT code", "known_error": "In our tests on 61 crystals, our DFT code and VASP agreed within 0.05 eV on a centre and 1 point on a share nine times in ten, but another choice of orbitals often changes a share by 10 to 60% of itself, and typically moves a centre by 0.1 eV, or by 0.3 for an early metal's d and 0.7 for a metal's p."}, "notes": ["Our DFT code projects the states on free atoms' orbitals, made orthogonal by Löwdin's method, and our own script averages over energy, so counts and shares are approximate.", "A shell's centre is the mean energy of the middle 80% of its filled states, over all its element's atoms, and its marks are the means around their 10% and 90% points. Its count includes its share of the bonds, so a formally empty shell has one too.", "Energies are from the Fermi level, and states are counted down to −12 eV, or −17 for La 5d and Al 3p. A shell may have gaps between its marks, so its centre is a mean and needn't be a level. Weight in a distant band can pull a mark far out, and the centre too.", "Densities of states are of both spins, and are converged to about 5%, except beside narrow peaks and in dips. Those at the Fermi level are averaged over about 0.1 eV, so beside a steep edge they take in its tail.", "The rest of the states lies in shells that aren't named, such as most elements' outer s, or in no orbital, as between the atoms. Most metals' empty p shells aren't projected on, so their neighbours' counts and shares take in part of that weight.", "The d shell of La is wide enough to take in part of the neighbours' states, so its weight in the filled states and at the Fermi level can be too high.", "The f shell of La is empty in the free atom, so its count is mixed in from other states, and its weight in the filled states and at the Fermi level depends much on the projection."], "caution": "The crystal's structure or ground state is in some doubt; see the notes after the results.", "values": {"filled_shells": {"La 5d": {"electrons_per_atom": 2.4, "centre_eV": -2.31, "lower_mark_eV": -5.3, "upper_mark_eV": -0.5}, "La 4f": {"electrons_per_atom": 0.2, "centre_eV": -1.64, "lower_mark_eV": -3.3, "upper_mark_eV": -0.4}, "Ni 3d": {"electrons_per_atom": 8.9, "centre_eV": -1.98, "lower_mark_eV": -2.7, "upper_mark_eV": -1.2}, "Al 3p": {"electrons_per_atom": 2.1, "centre_eV": -2.49, "lower_mark_eV": -5.4, "upper_mark_eV": -0.6}}, "states_at_the_fermi_level_per_eV_per_atom": 0.3, "mean_states_per_eV_per_atom_in_ranges_from_the_fermi_level": {"−1.5 to 0 eV": 0.7, "−0.3 to 0 eV": 0.34, "0 to 0.3 eV": 0.32, "0 to 1.5 eV": 0.66}, "shares_at_the_fermi_level_percent": {"La 5d": 44, "Al 3p": 20, "Ni 3d": 20, "La 4f": 5, "the rest": 12}, "states_at_the_fermi_level_per_eV_per_atom_of_its_element": {"La 5d": 0.39, "La 4f": 0.041, "Ni 3d": 0.18, "Al 3p": 0.18}}, "structure": {"cell": {"a": 7.075, "b": 4.442, "c": 7.604}, "sites": [["La", "4c", 0.0578, 0.25, 0.1618], ["Ni", "4c", 0.2855, 0.25, 0.873], ["Al", "4c", 0.1242, 0.25, 0.5623]], "relaxed_in": "r²SCAN", "starting_structure": "a guess, made by putting other elements into another crystal's structure, and relaxing or resizing it with learned potentials"}, "ground_state": {"method": "r²SCAN", "program": "our DFT code", "energy_above_hull_meV_per_atom": 29, "magnetic_order": "none"}, "notes_on_the_results": {"notes": ["Within 1.5 eV of the Fermi level the density of states, per eV and atom and averaged over about 0.1 eV, is highest (1.02) at the lower end of that range. Within 1.5 eV of the Fermi level it is lowest (0.26) at +0.05 eV.", "The remaining notes are on the crystal's structure and ground state.", "The crystal lies 29 meV per atom above another structure of this formula, one from OQMD in space group C2/m."]}, "run_times": {"this_property": ["Our DFT code, r²SCAN single point with density of states (12 atoms, 200 k-points, 1,350-point k-mesh for the density of states): 44 s on 16 vCPUs (Intel Xeon)."]}}